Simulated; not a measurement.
{"formula": "CuV2S4", "space_group": "Fd-3m", "property": "a calculation that gave no result", "of": "the elastic constants, and the bulk, shear and Young's moduli, in a hybrid", "method": {"name": "small strains in a hybrid, starting from the crystal as relaxed in PBE0", "program": "dft", "in_general": "The crystal is strained slightly along each independent direction, in the hybrid that relaxed it and its own magnetic order. Each cell's atoms are relaxed on a coarse k-mesh, and r²SCAN's change of stress on a fine one corrects for that, except in a magnetic or correlated insulator, or where a strain nearly closes r²SCAN's gap. The moduli are Hill's means at 0 K. The DFT code relaxes the crystal and each strained cell's atoms, and gives the stresses. Our own scripts combine them and fit the constants."}, "notes": ["Its times may leave out other runs that it had begun."], "structure": {"origin_choice": 2, "cell": {"a": 9.921}, "sites": [["Cu", "8a", 0.125, 0.125, 0.125], ["V", "16d", 0.5, 0.5, 0.5], ["S", "32e", 0.2569, 0.2569, 0.2569]], "relaxed_in": "PBE0", "starting_structure": "a calculated one from the Materials Project"}, "notes_on_the_results": {"notes": ["The electrons did not reach self-consistency."]}, "run_times": {"this_calculation": ["r²SCAN relaxation in a fixed cell for the elastic constants, 9 runs (14 atoms, 8×8×8 k-mesh, spin-polarised): from 6.7 min (4 steps) to 17 min (6 steps) on 16 vCPUs, summing to 98 min.", "r²SCAN relaxation in a fixed cell for the elastic constants, with its SCF unconverged, 2 runs (14 atoms, 8×8×8 k-mesh, spin-polarised): 6.9 to 10 min each on 16 vCPUs (Intel Xeon).", "PBE0 relaxation in a fixed cell for the elastic constants, 9 runs (14 atoms, 3×3×3 k-mesh, spin-polarised): from 11 min (5 steps) to 53 min (6 steps) on 16 vCPUs, summing to 3.7 h.", "r²SCAN single point for the elastic constants, 9 runs (14 atoms, 3×3×3 k-mesh, spin-polarised): 9 to 22 s each on 4 vCPUs, summing to 2.3 min.", "r²SCAN single point for the elastic constants, 3 runs (14 atoms, 8×8×8 k-mesh, spin-polarised): 85 s to 4.2 min each on 16 vCPUs, summing to 9.1 min.", "r²SCAN single point for the elastic constants, with its SCF unconverged, 2 runs (14 atoms, 8×8×8 k-mesh, spin-polarised): 8.2 to 8.9 min each on 16 vCPUs.", "Together these used 97 vCPU-hours."]}}